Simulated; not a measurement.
{"defect": "F in place of O", "place": "10.0 Å from the electrode's outer plane at interface 1, in the monoclinic HfO₂", "stack": "monoclinic HfO₂(010) between TiN(001) electrodes with 7.5 more O per nm²", "series": ["F in place of O, in a stack of monoclinic HfO₂(010) between TiN(001) electrodes with 7.5 more O per nm², by its depth", "Impurities in place of O in the middle of the oxide, in a stack of monoclinic HfO₂(010) between TiN(001) electrodes with 7.5 more O per nm², by the element", "F in place of O in the middle of the oxide, for monoclinic HfO₂ between electrodes, by the electrode"], "model": "The clean cell has 304 atoms and an area of 107 Å², with sides of 10.6 and 10.7 Å. It repeats the electrode and the oxide with no vacuum, so it's a shorted capacitor with two interfaces, whose outer planes of metal are 21.9 Å apart. The electrode is 5 atomic planes of rock-salt TiN(001). It's strained by +2.5% and −3.0% in the plane, to fit the oxide, which has r²SCAN's lattice. The oxide has 8 O atoms beyond its formula for each interface. From interface 1 to 2, its planes of 8 cations have 16, 16, 16, 16, 16, 16, 16 and 16 O atoms before, between and after them. The learned potential PET-MAD annealed its faces from 2200 K, with springs that kept the electrode whole and the layers from mixing. r²SCAN took the lowest of 3 such stacks, tried 14 local disturbances on it (none of the last round lowered it by over 0.06 eV), and relaxed its atoms and period. It is one model, and a real interface has many structures.", "method": "Plane-wave PAW DFT, with waves that fade out about a cutoff of 510 eV and end at 561, a shifted 2×2×1 k-mesh and 0.2 eV of Gaussian smearing, extrapolated to none. The meta-GGA r²SCAN and the screened hybrid HSE06 each relaxed all the atoms, and the meta-GGA LAK is a single point on r²SCAN's structures. Each functional's last run had a search for lower electronic states, and a free spin unless a note says otherwise. A hybrid gives the oxide the widest gap of these, and is the least suited to the metal. The learned potential PET-MAD relaxed 13 starts at this site. r²SCAN relaxed 1 of the resulting forms, and then the lowest with its ions moved as for a higher and a lower charge. HSE06 began from r²SCAN's lowest, from any near rival of another charge, and with those moves if a level lay near the Fermi level. Before r²SCAN's lowest form was chosen, another learned potential relaxed 64 distortions of the best so far, which gave no new form to try. The lattice is the clean stack's. Every formation energy includes r²SCAN's step to a 4×4×1 mesh, which is −0.04 eV. The oxide's band edges are its bulk's in the same functional, lined up by the potential at its inner atoms. The cell is neutral, so any charge on the defect comes from the electrodes, whose Fermi level sets it. Every value is for this cell's 9.4 × 10¹³ defects per cm², with no correction to a lone defect. Inside the oxide that density favours smaller charges, lowers a positive defect's levels and raises a negative one's. No value has vibrations or temperature.", "known_errors": "Against 10 measured barriers for electrons, in stacks with stoichiometric interfaces, HSE06 was 1.34 eV off on average (42% of their size), mostly too low. That failed our check, as it did no better between like cases than predicting no change. Against 8 measured barriers for electrons, in stacks with oxidised interfaces, HSE06 was 0.80 eV off on average (25% of their size), mostly too low. That failed our check, as it did no better between like cases than predicting no change. A defect's shift of the barrier had the measured sign in 9 of 9 cases in HSE06, as a median over sites, though 7 of those medians were under 0.1 eV. No formation energy or size of a shift was checked. Where this model's barriers differ from a real gate's, a defect inside the oxide can take another charge there, and its energy differs by about its charge times that. In r²SCAN, doubling the cell's area (at one k-point) lowered the formation energies of charged defects inside the oxide by 0.07 to 0.21 eV in HfO₂ (four cases, averaging 3.5% of their mean size) and by 0.4 to 0.5 eV in SiO₂ (three, 23%). It moved two in amorphous Al₂O₃ by −0.1 and +0.7 eV, the second of which had rebuilt the small cell's glass, and two at an interface by up to 0.06 eV. A harder search, from other random starts, agreed within 0.02 eV in 22 of 23 sampled cases, and lowered one O vacancy in a glass by 1.4 eV (23%). Both used only PET-MAD. Further starts from another learned potential lowered 5 of 50 cases by over 0.1 eV, by a median of 0.4 eV (19%) and up to 4.8, and the method says whether this case had those. No search annealed, so a lower form can still be missed, above all in a glass.", "conventions": "A formation energy exchanges atoms with F₂ molecules and O₂ molecules. Edges and peaks count from the Fermi level, and the near atoms' places from the defect, with z rising through the oxide from interface 1 to 2. The barrier runs from the Fermi level to the oxide's conduction edge, and HSE06's is for its own relaxed stack. The bands' shift fades towards a far electrode because the two are shorted. A peak is one in the density of Kohn–Sham states on the oxide's atoms near the defect, between −5 and +2.8 eV, and isn't a charge transition level. An orbital of both spins that lay wholly on those atoms would count as two states. The defect's charge state counts from the clean site, and is inferred from the count of electrons, the spin and the electrode's gain of Bader electrons, where those agree. Other charge states are given if they were found within 0.7 eV in r²SCAN, or 0.35 in HSE06. The electrode's gain is a tenth to four fifths of the charge, since the oxide's polarisation offsets part of it, and its outer layer can take part.", "the_site_in_the_clean_stack_in_r²SCAN": [{"atom": "O197", "bonds_angstrom": ["Hf 2.02", "Hf 2.06", "Hf 2.14"], "bader_charge": -1.34}], "formation_energy_eV": {"HSE06": -0.1, "LAK": -0.21, "r²SCAN": -0.21}, "inferred_charge_state": {"HSE06": "+1", "LAK": "+1", "r²SCAN": "+1"}, "electron_barrier_of_the_clean_interface_eV": {"HSE06": 2.16, "LAK": 2.04, "r²SCAN": 1.93}, "agreement_of_the_functionals": {"formation_energy": "the same sign in all, with a spread of 0.11 eV, or 63% of its mean size"}, "relaxed_structure": {"HSE06": {"bonds_angstrom": {"F305": {"Hf205": 2.16, "Hf181": 2.18, "Hf201": 2.29}}, "largest_move_of_a_host_atom_angstrom": {"within 5 Å": 0.15, "beyond": 0.06}, "near_atoms_angstrom": {"F305": [0.0, 0.0, 0.0], "Hf205": [-0.04, -1.77, 1.25], "Hf181": [-0.99, 1.22, -1.5], "Hf201": [1.8, 1.18, 0.8], "O191": [0.5, 2.41, -0.35], "O209": [1.63, -0.59, 1.86], "O185": [-2.58, 0.07, -0.66], "O186": [2.64, 0.08, -0.69], "O221": [-0.99, -0.58, 2.58], "O173": [-1.03, -0.51, -2.59], "O193": [-1.31, -2.53, -0.27], "O190": [1.33, -2.51, -0.36], "O217": [0.37, 1.99, 2.29], "O195": [-2.15, 2.55, -0.31], "O169": [0.33, 2.06, -2.88], "Hf178": [2.59, -1.64, -1.85], "O161": [1.58, -0.54, -3.21]}}, "r²SCAN": {"bonds_angstrom": {"F305": {"Hf205": 2.16, "Hf181": 2.17, "Hf201": 2.29}}, "largest_move_of_a_host_atom_angstrom": {"within 5 Å": 0.14, "beyond": 0.05}}}, "electrons": {"HSE06": {"oxide_edges_nearest_the_defect_in_the_clean_stack_eV": {"valence": -3.52, "conduction": 2.16}, "those_edges_as_the_layer_of_defects_shifts_them_eV": {"valence": -3.87, "conduction": 1.82}, "peaks_that_it_adds_in_that_gap": "none found", "bader_electrons_gained_by_the_electrode": 0.38, "bader_charges": {"F305": -0.82, "Hf205": 2.77, "Hf181": 2.79, "Hf201": 2.78}, "their_changes_from_the_clean_stack": {"Hf205": 0.0, "Hf181": 0.02, "Hf201": 0.0}, "spin_on_the_near_atoms_muB": 0.0, "shift_of_the_oxide's_bands_eV_by_distance_from_that_interface": {"4 Å": -0.16, "7 Å": -0.29, "11 Å": -0.33, "15 Å": -0.25, "18 Å": -0.14}}, "LAK": {"oxide_edges_nearest_the_defect_in_the_clean_stack_eV": {"valence": -2.76, "conduction": 2.04}, "those_edges_as_the_layer_of_defects_shifts_them_eV": {"valence": -3.1, "conduction": 1.7}, "peaks_that_it_adds_in_that_gap": "none found", "bader_electrons_gained_by_the_electrode": 0.36, "bader_charges": {"F305": -0.82, "Hf205": 2.78, "Hf181": 2.79, "Hf201": 2.78}, "their_changes_from_the_clean_stack": {"Hf205": 0.0, "Hf181": 0.02, "Hf201": 0.0}, "spin_on_the_near_atoms_muB": 0.0, "shift_of_the_oxide's_bands_eV_by_distance_from_that_interface": {"4 Å": -0.14, "7 Å": -0.28, "11 Å": -0.33, "15 Å": -0.24, "18 Å": -0.13}}, "r²SCAN": {"oxide_edges_nearest_the_defect_in_the_clean_stack_eV": {"valence": -2.65, "conduction": 1.93}, "those_edges_as_the_layer_of_defects_shifts_them_eV": {"valence": -2.98, "conduction": 1.61}, "peaks_that_it_adds_in_that_gap": "none found", "bader_electrons_gained_by_the_electrode": 0.34, "bader_charges": {"F305": -0.81, "Hf205": 2.73, "Hf181": 2.74, "Hf201": 2.73}, "their_changes_from_the_clean_stack": {"Hf205": 0.0, "Hf181": 0.02, "Hf201": 0.0}, "spin_on_the_near_atoms_muB": 0.0, "shift_of_the_oxide's_bands_eV_by_distance_from_that_interface": {"4 Å": -0.14, "7 Å": -0.27, "11 Å": -0.32, "15 Å": -0.23, "18 Å": -0.12}}}, "run_times": ["search of the defect's forms with the learned potential PET-MAD (304 atoms): 132 s on 16 vCPUs (Intel Xeon).", "relaxation with r²SCAN (304 atoms): 142 s on 16 vCPUs (AMD EPYC).", "single point with r²SCAN, 4 runs (304 atoms): 328 to 989 s each on 32 vCPUs (AMD EPYC, AMD EPYC 9755).", "relaxation with r²SCAN, 3 runs (304 atoms): 405 to 2,229 s each on 32 vCPUs (Intel Xeon).", "relaxations with a learned potential, and not DFT (304 atoms): 11 s on one shared H100.", "single point with HSE06, 2 runs (304 atoms): 528 to 545 s each on one H200.", "relaxation with HSE06 (304 atoms): 57 s on one H200.", "relaxation with HSE06 (304 atoms): 1,192 s on 60 vCPUs (AMD EPYC).", "single point with HSE06 (304 atoms): 389 s on one H100.", "single point with LAK, 2 runs (304 atoms): 719 to 2,830 s each on 32 vCPUs (AMD EPYC, AMD EPYC 9755)."]}